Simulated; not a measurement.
{"formula": "PtC10N2H10Cl4", "space_group": "C2/m", "property": "band gap", "method": {"name": "HSE06, without phonons or spin–orbit coupling, but for the values that name the coupling", "program": "dft", "known_error": ""}, "notes": ["HSE06's band edges were sought on its k-mesh, at points where the ground state's bands lie at or near their edges, and where its own levels pointed to a narrower gap. So a place that symmetry doesn't fix is usually taken from those bands, and is only rough.", "The change that spin–orbit coupling makes to the gap is from HSE06 made self-consistent with it.", "Coordinates of k are in the reciprocal axes of the conventional cell."], "values": {"band_gap_eV": 2.01, "gap_type": "direct", "valence_top_at": "near k = (0.38, 0.02, −0.51)", "conduction_bottom_at": "near k = (0.38, 0.02, −0.51)", "least_direct_gap_eV": 2.01, "band_gap_with_spin_orbit_eV": 1.74, "least_direct_gap_with_spin_orbit_eV": 1.74}, "structure": {"cell": {"a": 10.11, "b": 11.696, "c": 6.72, "beta": 129.63}, "sites": [["N", "4i", 0.2853, 0, 0.8401], ["H", "4i", 0.2193, 0, 0.6436], ["H", "8j", 0.0542, 0.315, 0.6833], ["H", "8j", 0.208, 0.3236, 0.1532], ["Pt", "2a", 0, 0, 0], ["C", "4i", 0.4557, 0, 0.3607], ["C", "8j", 0.0879, 0.3975, 0.7759], ["C", "8j", 0.1739, 0.3996, 0.0373], ["Cl", "8j", 0.1131, 0.1394, 0.3129]], "relaxed_in": "r²SCAN+rVV10", "starting_structure": "a measured one from the Crystallography Open Database"}, "ground_state": {"method": "r²SCAN+rVV10", "program": "dft", "energy_above_hull_meV_per_atom": 188, "band_gap_eV": 1.0, "band_gap_with_spin_orbit_eV": 0.75, "magnetic_order": "none"}, "notes_on_the_results": {"notes": ["The valence bands are as high at a point near k = (0.43, 0, 0.03), to within 0.01 eV."]}, "run_times": {"this_property": ["HSE06 single point with band energies, 2 runs (27 atoms): 18 s (16 k-points, bands at 4 k-points) and 26 s (48 k-points, bands at 7 k-points) on 16 vCPUs (AMD EPYC).", "HSE06+SOC single point with band energies (27 atoms, 16 k-points, bands at 4 k-points): 96 s on 16 vCPUs (AMD EPYC).", "Together these used 37 vCPU-minutes."]}}